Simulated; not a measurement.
{"formula": "Cu3Au2Zn8", "space_group": "Cmmm", "property": "relaxed structure and formation energy", "method": {"name": "r²SCAN", "program": "dft", "known_error": "On alloys and other crystals with few anions or none in our tests, it missed measured formation enthalpies by 0.05 eV per atom and volumes by 1.5% on average. Its competing phases and elements may have used any of our builds. Put on one zero, their energies agreed within 0.13 meV per atom in nine of ten, but about one magnetic run in fifty ended in another state."}, "notes": ["A learned potential took the relaxation's first steps, and DFT finished it. No distortion of lower symmetry was looked for, except any that an order of spins or orbitals brings, so the crystal may be unstable against one.", "The values with spin–orbit coupling rest on a further run, with no atom moved. All the others leave it out.", "The hull is built from a list of measured and predicted phases of these elements, in the same method. Most of those were relaxed by a learned potential and then loosely by DFT, which in a few left the potential's cell as it was.", "In our tests the cohesive energies of 22 transition metals missed by 0.4 eV per atom on average, and a compound carries its elements' errors in proportion.", "The states at the Fermi level are averaged over about 0.1 eV.", "A label such as Cu1 counts that element's sites, in the structure's order.", "The formation energy is relative to fcc Cu, fcc Au and hcp Zn.", "Our list of phases has no other structure of this formula, so none was compared."], "values": {"formation_energy_eV_per_atom": -0.079, "energy_above_hull_meV_per_atom": 80, "cohesive_energy_eV_per_atom": 2.41, "band_gap_eV": 0.0, "states_at_fermi_level_per_eV_per_atom": 0.29, "unenhanced_sommerfeld_coefficient_mJ_per_K2_per_mol_of_atoms": 0.68, "density_g_per_cm3": 9.09, "volume_Å3_per_atom": 15.56, "magnetic_order": "none", "formation_energy_with_spin_orbit_eV_per_atom": -0.084, "band_gap_with_spin_orbit_eV": 0.0, "states_at_fermi_level_with_spin_orbit_per_eV_per_atom": 0.29, "dimensions_of_bonding": 3, "is_polar": false, "nearest_neighbours_Å": {"Cu–Zn": 2.51, "Au–Zn": 2.56}, "neighbours": {"Cu1": "8 Zn (4 at 2.56 and 4 at 2.58 Å) and 4 Cu at 2.61 Å [cuboctahedron]", "Cu2": "8 Zn (4 at 2.51 and 4 at 2.53 Å) and 2 Cu at 2.61 Å", "Au": "8 Zn at 2.56 to 2.72 Å [distorted cube]", "Zn1": "4 Cu (2 at 2.53 and 2 at 2.56 Å), 2 Au at 2.59 Å and 4 Zn at 2.72 Å", "Zn2": "2 Cu at 2.53 Å, 5 Zn (1 at 2.68 and 4 at 2.76 Å) and 2 Au at 2.68 Å", "Zn3": "3 Cu (2 at 2.51 and 1 at 2.58 Å), 2 Au at 2.56 and 2.72 Å and 4 Zn (2 at 2.72 and 2 at 2.76 Å)"}, "shortest_distances_of_other_pairs_Å": {"Cu–Au": 3.54, "Au–Au": 3.74}, "lowest_mixture_of_other_formulas": [{"formula": "Cu5Zn8", "space_group": "I-43m", "share_of_atoms": 0.6, "formation_energy_eV_per_atom": -0.126, "structure_is_from": "the Materials Project"}, {"formula": "Au2Zn3", "space_group": "Cmcm", "share_of_atoms": 0.359, "formation_energy_eV_per_atom": -0.211, "structure_is_from": "Alexandria"}, {"formula": "AuZn3", "space_group": "Pm-3n", "share_of_atoms": 0.041, "formation_energy_eV_per_atom": -0.18, "structure_is_from": "the Materials Project"}], "energy_above_that_mixture_meV_per_atom": 80}, "structure": {"cell": {"a": 7.948, "b": 13.612, "c": 3.739}, "sites": [["Cu", "2a", 0, 0, 0], ["Cu", "4h", 0.2296, 0, 0.5], ["Au", "4i", 0, 0.2602, 0], ["Zn", "4j", 0, 0.1283, 0.5], ["Zn", "4j", 0, 0.4016, 0.5], ["Zn", "8p", 0.2514, 0.3776, 0]], "relaxed_in": "r²SCAN", "before_relaxation": {"source": "a calculated one from the Alexandria database", "space_group": "Cmmm", "cell": {"a": 8.002, "b": 13.638, "c": 3.918}, "sites": [["Cu", "2a", 0, 0, 0], ["Cu", "4h", 0.2277, 0, 0.5], ["Au", "4i", 0, 0.2599, 0], ["Zn", "4j", 0, 0.1308, 0.5], ["Zn", "4j", 0, 0.3992, 0.5], ["Zn", "8p", 0.2497, 0.3812, 0]]}}, "notes_on_the_results": {"notes": ["No lower state came from starting with parallel spins."]}, "run_times": {"relaxation_and_ground_state": ["The learned potential PET-MAD, first guess at the structure, which DFT may not use (13 atoms): 13 s on 4 vCPUs (AMD EPYC).", "r²SCAN single point, 4 runs (13 atoms): from 16 s (150 k-points, spin-polarised, light settings) to 23 s (54 k-points, spin-polarised) on 4 vCPUs, summing to 78 s.", "r²SCAN single point (13 atoms, 480 k-points): 14 s on 16 vCPUs (Intel Xeon).", "r²SCAN relaxation, 2 runs (13 atoms): 17 s (180 k-points, 9 steps) and 32 s (480 k-points, 10 steps) on 16 vCPUs (AMD EPYC).", "r²SCAN single point with band energies (13 atoms, 210 k-points, bands at 211 k-points): 16 s on 16 vCPUs (AMD EPYC).", "r²SCAN single point with density of states (13 atoms, 120 k-points, 960-point k-mesh for the density of states): 20 s on 16 vCPUs (Intel Xeon).", "r²SCAN+SOC single point with density of states (13 atoms, 120 k-points, 960-point k-mesh for the density of states): 41 s on 16 vCPUs (AMD EPYC).", "Together these used 43 vCPU-minutes."]}}